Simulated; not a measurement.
{"material": "P4/mmm MnPt(001) on P-3m1 NiTe₂(0001)", "family": "joints between two conductors", "design": {"substrate": "NiTe2", "film": "MnPt", "fit": 1}, "method": "One abrupt interface between two stoichiometric slabs in vacuum, at 0 K, with the film strained to the substrate. Indices are on the axes of each space group's standard setting. Each crystal was relaxed beforehand in r²SCAN+rVV10 in VASP. The learned potential PET-MAD ranked its faces and endings, and with D3 chose the arrangement, and but for magnetic metals and some other magnets set the film's thinning and inner displacements and each slab's far face, which DFT holds as they are. r²SCAN+rVV10 in our DFT code (PAW, 480 eV, dipole correction) relaxed up to 6 Å on each side of the interface, and the same atoms of each slab alone, for up to three pairs of endings. The values are those of the pair with the highest work of separation less the cost of its two cuts, which is the potential's less what the bare slabs gain in DFT. The potential has no spin, so for each of a magnet's other endings its best pair was relaxed in the same way, however far behind it ranked there. They're ranked against single points of the first search's leading pair on that build, whose relaxed bare substrate they use where they share it. In that ranking the cuts' costs are from the bare slabs' DFT energies. Any lead of under 0.4 J/m² then counts as a tie, as does one against a further pair that rests on the cost of a slab whose two faces are unlike.", "check_against_measurements": {"summary": "The works were compared with published values for 30 pairs. The 6 pairs of solid elements, whose values rest on estimated surface energies, were 0.27 J/m² off (root mean square), but the 24 of a metal on a carbide, nitride or boride, mostly measured as liquid drops and then raised by 28% (the median by which the solid metals' calculated surface energies exceed their liquids' measured surface tensions), were 1.3 J/m² too high on average, and their differences hardly beat predicting none (1.15 against 1.26 J/m²). The work functions of 41 faces, nearly all of elements, were 0.31 eV off, and 0.11 eV too low on average. Works between other compounds, and the distance, are unchecked. About a fifth of the library was added after this comparison: most of its magnets, ordered alloys and semimetals, every crystal of over 24 atoms, and those with Pr, Nd or a noble gas.", "properties": {"work of separation": {"bar": "missed, with an error in a change of 1.18 J/m², against a bar of 0.45 and 1.44 for predicting no change", "least_change_taken_as_resolved": "1.45 J/m²"}, "contact potential": {"bar": "missed, with an error in a change of 0.41 eV, against a bar of 0.30 and 0.82 for predicting no change", "least_change_taken_as_resolved": "0.45 eV"}}}, "warnings": ["r²SCAN often makes a magnetic metal's moments too large, as it may MnPt's.", "Nothing tests how far the two crystals would react in time, or whether this interface could be grown. Other faces, endings or oxygen contents can give very different values."], "caution": "Some of these results are doubtful; see the notes after them.", "substrate": {"formula": "NiTe2", "space_group": "P-3m1", "lattice_lengths_A": [3.849, 3.849, 5.288], "face": "(0001)", "cells_in_the_ending": 1, "outer_planes_before_relaxing": "Te, Ni at 1.3 Å, Te at 2.6 Å", "on_the_relaxed_bare_face": "each element's outermost atom lies at a depth of 0.0 Å for Te and 1.3 Å for Ni", "bare_work_function_eV": 4.69}, "film": {"formula": "MnPt", "space_group": "P4/mmm", "lattice_lengths_A": [2.826, 2.826, 3.649], "face": "(001)", "cells_in_the_ending": 1, "outer_planes_before_relaxing": "Pt₂, Mn₂ at 1.8 Å", "on_the_relaxed_bare_face": "each element's outermost atom lies at a depth of 0.0 Å for Pt and 1.7 Å for Mn", "note": "The lattice lengths are the unstrained crystal's, and the bare levels the strained film's.", "bare_work_function_eV": null}, "fit": "5 cells of MnPt(001) on 6 of NiTe₂(0001), with [110] along [11-20], in 77.0 Å² and 134 atoms; the film is strained by +0.1% and −3.7% in the plane and +2.0% along its normal", "values": {"work_of_separation_J_per_m2": 1.9, "shortest_distance_across_A": 2.61, "contact_potential_eV": null}, "standard_errors": {}, "definitions": {"work_of_separation_J_per_m2": "The energy to part the interface into two relaxed slabs, with the film still strained.", "shortest_distance_across_A": "The shortest distance between an atom of the substrate and one of the film.", "contact_potential_eV": "The film's work function less the substrate's, on the bare faces that join."}, "search": ["the learned potential PET-MAD, with D3's dispersion, relaxed 32 placings of 2 pairs of endings, and has a work of separation of 1.85 J/m² for this one", "NiTe₂ ends, before relaxing and in one cell of its face, in Te, Ni at 1.3 Å, Te at 2.6 Å", "MnPt ends, before relaxing and in one cell of its face, in Pt₂, Mn₂ at 1.8 Å", "the potential has no spin, and was given V in place of Mn", "in the search, magnetic MnPt kept its bulk's structure throughout"], "other_endings": null, "bonding": "shortest distance across 2.61 Å (Pt–Te, the film's atom first); contacts within 1.17 times their covalent radii and 0.7 Å of both atoms' shortest: Pt–Te 13.0 per nm² at 2.61–2.75 Å", "magnetism": ["bulk MnPt is antiferromagnetic, with 4.0 µB on Mn, which came lowest from 6 collinear starts in VASP's r²SCAN before it was relaxed, by 72 meV for each magnetic atom; longer and non-collinear orders weren't tried, and the real crystal's may differ", "in our DFT code, by Hirshfeld's partition and not in VASP's spheres, its magnetic atoms nearest the interface have 3.8 µB on Mn, against 3.8 µB on Mn at the bare face; inside the slab they have 3.9 µB on Mn", "MnPt's cells are counted as magnetic ones, and its slab's moments needn't cancel", "with spins started as in the bulk, the joined cell has 0.0 µB, and its parts 0.0"], "moments_of_the_structures_atoms_bohr_magnetons": [0.0, 0.0, 0.0, -0.01, -0.06, -0.01, 0.01, 0.16, -0.01, 0.0, -0.01, 0.0, 0.0, 0.01, -0.0, 0.01, 0.1, -0.02, -0.0, 0.01, -0.0, -0.0, -0.02, -0.0, -0.01, 0.08, 0.02, -0.0, -0.0, -0.0, 0.01, 0.06, 0.01, -0.01, -0.16, 0.01, -0.0, 0.01, -0.0, -0.0, -0.01, 0.0, -0.01, -0.1, 0.02, 0.0, -0.01, 0.0, 0.0, 0.02, 0.0, 0.01, -0.08, -0.02, 4.25, -4.25, 0.03, -0.03, 3.87, -3.87, 0.03, -0.03, 3.87, -3.87, 0.03, -0.03, 3.84, -3.84, 0.0, 0.0, 4.25, -4.25, 0.03, -0.03, 3.87, -3.87, 0.03, -0.03, 3.87, -3.87, 0.03, -0.04, 3.84, -3.79, 0.04, -0.01, 4.25, -4.25, 0.03, -0.03, 3.87, -3.87, 0.03, -0.03, 3.86, -3.87, 0.03, -0.03, 3.84, -3.84, 0.04, -0.0, 4.25, -4.25, 0.03, -0.03, 3.87, -3.87, 0.03, -0.03, 3.87, -3.87, 0.03, -0.03, 3.84, -3.84, -0.0, -0.04, 4.25, -4.25, 0.03, -0.03, 3.87, -3.87, 0.03, -0.03, 3.87, -3.86, 0.04, -0.03, 3.79, -3.84, 0.01, -0.04], "structure": {"cell_A": [[3.849, 0.0, 0.0], [0.0, 20.0, 0.0], [0.0, 0.0, 43.2]], "symbols": "Te Ni Te Te Ni Te Te Ni Te Te Ni Te Te Ni Te Te Ni Te Te Ni Te Te Ni Te Te Ni Te Te Ni Te Te Ni Te Te Ni Te Te Ni Te Te Ni Te Te Ni Te Te Ni Te Te Ni Te Te Ni Te Mn Mn Pt Pt Mn Mn Pt Pt Mn Mn Pt Pt Mn Mn Pt Pt Mn Mn Pt Pt Mn Mn Pt Pt Mn Mn Pt Pt Mn Mn Pt Pt Mn Mn Pt Pt Mn Mn Pt Pt Mn Mn Pt Pt Mn Mn Pt Pt Mn Mn Pt Pt Mn Mn Pt Pt Mn Mn Pt Pt Mn Mn Pt Pt Mn Mn Pt Pt Mn Mn Pt Pt Mn Mn Pt Pt Mn Mn Pt Pt", "substrate_atoms": 54, "positions_from_the_learned_potential_A": [[1.92, 1.11, 7.24], [0.0, 19.99, 8.57], [3.85, 2.22, 9.85], [1.92, 1.11, 12.58], [0.0, 0.0, 13.88], [-0.0, 2.22, 15.19], [1.93, 1.1, 17.82], [3.84, 0.01, 19.14], [0.03, 2.23, 20.4], [3.85, 4.44, 7.24], [1.93, 3.33, 8.57], [1.92, 5.55, 9.85], [3.85, 4.44, 12.58], [1.92, 3.33, 13.88], [1.92, 5.56, 15.19], [0.01, 4.49, 17.88], [1.93, 3.34, 19.13], [1.97, 5.52, 20.59], [1.92, 7.77, 7.24], [0.0, 6.66, 8.57], [3.85, 8.88, 9.85], [1.92, 7.78, 12.58], [-0.0, 6.67, 13.88], [-0.0, 8.89, 15.19], [1.92, 7.77, 17.94], [0.02, 6.67, 19.26], [3.77, 8.94, 20.57], [3.85, 11.11, 7.24], [1.93, 9.99, 8.57], [1.92, 12.22, 9.85], [3.85, 11.11, 12.58], [1.92, 10.0, 13.88], [1.92, 12.22, 15.19], [0.01, 11.1, 17.82], [1.92, 10.01, 19.14], [1.96, 12.23, 20.4], [1.92, 14.44, 7.24], [0.0, 13.33, 8.57], [3.85, 15.55, 9.85], [1.92, 14.44, 12.58], [-0.0, 13.33, 13.88], [-0.0, 15.56, 15.19], [1.93, 14.49, 17.88], [0.01, 13.34, 19.13], [0.04, 15.51, 20.59], [3.85, 17.77, 7.24], [1.93, 16.66, 8.57], [1.92, 18.88, 9.85], [3.85, 17.78, 12.58], [1.92, 16.67, 13.88], [1.92, 18.89, 15.19], [3.85, 17.77, 17.94], [1.94, 16.67, 19.26], [1.84, 18.94, 20.57], [2.54, 18.2, 35.96], [0.61, 16.2, 35.96], [0.61, 18.2, 34.1], [2.54, 16.2, 34.1], [2.54, 18.2, 32.24], [0.61, 16.2, 32.24], [0.61, 18.2, 30.38], [2.54, 16.2, 30.38], [2.54, 18.2, 28.52], [0.61, 16.2, 28.52], [0.61, 18.2, 26.66], [2.54, 16.2, 26.66], [2.54, 18.2, 24.8], [0.61, 16.2, 24.8], [0.61, 18.2, 22.94], [2.54, 16.2, 22.94], [2.54, 14.2, 35.96], [0.61, 12.2, 35.96], [0.61, 14.2, 34.1], [2.54, 12.2, 34.1], [2.54, 14.2, 32.24], [0.61, 12.2, 32.24], [0.61, 14.2, 30.38], [2.54, 12.2, 30.38], [2.54, 14.2, 28.52], [0.61, 12.2, 28.52], [0.61, 14.2, 26.66], [2.54, 12.2, 26.66], [2.54, 14.2, 24.8], [0.61, 12.2, 24.8], [0.61, 14.2, 22.94], [2.54, 12.2, 22.94], [2.54, 10.2, 35.96], [0.61, 8.2, 35.96], [0.61, 10.2, 34.1], [2.54, 8.2, 34.1], [2.54, 10.2, 32.24], [0.61, 8.2, 32.24], [0.61, 10.2, 30.38], [2.54, 8.2, 30.38], [2.54, 10.2, 28.52], [0.61, 8.2, 28.52], [0.61, 10.2, 26.66], [2.54, 8.2, 26.66], [2.54, 10.2, 24.8], [0.61, 8.2, 24.8], [0.61, 10.2, 22.94], [2.54, 8.2, 22.94], [2.54, 6.2, 35.96], [0.61, 4.2, 35.96], [0.61, 6.2, 34.1], [2.54, 4.2, 34.1], [2.54, 6.2, 32.24], [0.61, 4.2, 32.24], [0.61, 6.2, 30.38], [2.54, 4.2, 30.38], [2.54, 6.2, 28.52], [0.61, 4.2, 28.52], [0.61, 6.2, 26.66], [2.54, 4.2, 26.66], [2.54, 6.2, 24.8], [0.61, 4.2, 24.8], [0.61, 6.2, 22.94], [2.54, 4.2, 22.94], [2.54, 2.2, 35.96], [0.61, 0.2, 35.96], [0.61, 2.2, 34.1], [2.54, 0.2, 34.1], [2.54, 2.2, 32.24], [0.61, 0.2, 32.24], [0.61, 2.2, 30.38], [2.54, 0.2, 30.38], [2.54, 2.2, 28.52], [0.61, 0.2, 28.52], [0.61, 2.2, 26.66], [2.54, 0.2, 26.66], [2.54, 2.2, 24.8], [0.61, 0.2, 24.8], [0.61, 2.2, 22.94], [2.54, 0.2, 22.94]], "relaxed_positions_A": [[1.92, 1.11, 7.24], [0.0, 19.99, 8.57], [3.85, 2.22, 9.85], [1.92, 1.11, 12.58], [0.0, 0.0, 13.88], [0.0, 2.22, 15.19], [1.93, 1.1, 17.83], [3.84, 0.0, 19.15], [0.01, 2.2, 20.45], [3.85, 4.44, 7.24], [1.93, 3.33, 8.57], [1.92, 5.55, 9.85], [3.85, 4.44, 12.58], [1.92, 3.33, 13.88], [1.92, 5.56, 15.19], [-0.01, 4.48, 17.91], [1.91, 3.34, 19.17], [1.95, 5.52, 20.62], [1.92, 7.77, 7.24], [0.0, 6.66, 8.57], [3.85, 8.88, 9.85], [1.92, 7.78, 12.58], [0.0, 6.67, 13.88], [0.0, 8.89, 15.19], [1.92, 7.76, 17.95], [0.02, 6.66, 19.27], [3.78, 8.93, 20.59], [3.85, 11.11, 7.24], [1.93, 9.99, 8.57], [1.92, 12.22, 9.85], [3.85, 11.11, 12.58], [1.92, 10.0, 13.88], [1.92, 12.22, 15.19], [0.01, 11.1, 17.83], [1.92, 10.0, 19.15], [1.93, 12.2, 20.45], [1.92, 14.44, 7.24], [0.0, 13.33, 8.57], [3.85, 15.55, 9.85], [1.92, 14.44, 12.58], [0.0, 13.33, 13.88], [0.0, 15.56, 15.19], [1.92, 14.48, 17.91], [-0.01, 13.34, 19.17], [0.03, 15.52, 20.62], [3.85, 17.77, 7.24], [1.93, 16.66, 8.57], [1.92, 18.88, 9.85], [3.85, 17.78, 12.58], [1.92, 16.67, 13.88], [1.92, 18.89, 15.19], [3.85, 17.76, 17.95], [1.94, 16.66, 19.27], [1.85, 18.93, 20.59], [2.54, 18.2, 35.91], [0.62, 16.2, 35.91], [0.62, 18.2, 34.05], [2.54, 16.2, 34.05], [2.54, 18.2, 32.19], [0.62, 16.2, 32.19], [0.62, 18.2, 30.33], [2.54, 16.2, 30.33], [2.54, 18.2, 28.47], [0.62, 16.2, 28.47], [0.61, 18.2, 26.62], [2.54, 16.2, 26.62], [2.54, 18.2, 24.73], [0.62, 16.2, 24.73], [0.62, 18.2, 22.93], [2.56, 16.2, 22.92], [2.54, 14.2, 35.91], [0.62, 12.2, 35.91], [0.62, 14.2, 34.05], [2.54, 12.2, 34.05], [2.54, 14.2, 32.19], [0.62, 12.2, 32.19], [0.62, 14.2, 30.33], [2.54, 12.2, 30.33], [2.54, 14.2, 28.47], [0.62, 12.2, 28.47], [0.62, 14.2, 26.63], [2.54, 12.2, 26.63], [2.55, 14.21, 24.74], [0.61, 12.2, 24.75], [0.63, 14.19, 22.94], [2.54, 12.2, 22.98], [2.54, 10.2, 35.91], [0.62, 8.2, 35.91], [0.62, 10.2, 34.05], [2.54, 8.2, 34.05], [2.54, 10.2, 32.19], [0.62, 8.2, 32.19], [0.62, 10.2, 30.33], [2.54, 8.2, 30.33], [2.54, 10.2, 28.47], [0.62, 8.2, 28.47], [0.61, 10.2, 26.63], [2.54, 8.2, 26.62], [2.53, 10.19, 24.74], [0.62, 8.2, 24.73], [0.6, 10.21, 22.93], [2.54, 8.2, 22.93], [2.54, 6.2, 35.91], [0.62, 4.2, 35.91], [0.62, 6.2, 34.05], [2.54, 4.2, 34.05], [2.54, 6.2, 32.19], [0.62, 4.2, 32.19], [0.62, 6.2, 30.33], [2.54, 4.2, 30.33], [2.54, 6.2, 28.47], [0.62, 4.2, 28.47], [0.62, 6.2, 26.62], [2.54, 4.2, 26.63], [2.55, 6.2, 24.72], [0.62, 4.21, 24.74], [0.63, 6.2, 22.92], [2.56, 4.19, 22.94], [2.54, 2.2, 35.91], [0.62, 0.2, 35.91], [0.62, 2.2, 34.05], [2.54, 0.2, 34.05], [2.54, 2.2, 32.19], [0.62, 0.2, 32.19], [0.62, 2.2, 30.33], [2.54, 0.2, 30.33], [2.54, 2.2, 28.47], [0.62, 0.2, 28.47], [0.62, 2.2, 26.63], [2.54, 0.2, 26.63], [2.54, 2.2, 24.75], [0.61, 0.19, 24.74], [0.61, 2.2, 22.98], [2.53, 0.21, 22.93]], "largest_force_eV_per_A": 0.035}, "notes_on_the_results": {"warnings": ["The comparison with measurements was made on an earlier build than this pair's runs, and wasn't repeated on theirs."], "why_null": "Values of bare_work_function_eV, contact_potential_eV and other_endings that aren't known to be sound are left out."}, "run_times": ["structure search with the learned potential PET-MAD and D3 (134 atoms): 227 s on 16 vCPUs (AMD EPYC).", "r²SCAN+rVV10 relaxation of a slab in our DFT code, 3 runs (54 to 134 atoms): 26 to 1,885 s each on 16 vCPUs (AMD EPYC, Intel Xeon).", "r²SCAN+rVV10 single point of a slab in our DFT code (134 atoms): 372 s on 60 vCPUs (Intel Xeon).", "r²SCAN+rVV10 single point of a slab in our DFT code, 2 runs (54 to 80 atoms): 57 to 100 s each on 16 vCPUs (Intel Xeon).", "r²SCAN+rVV10 single point of a slab, with spin, in our DFT code, 2 runs (134 atoms): 637 to 825 s each on 32 vCPUs (Intel Xeon).", "r²SCAN+rVV10 single point of a slab in our DFT code (54 atoms): 204 s on 8 vCPUs (Intel Xeon).", "r²SCAN+rVV10 single point of a slab, with spin, in our DFT code, 2 runs (80 atoms): 116 to 203 s each on 16 vCPUs (Intel Xeon).", "r²SCAN+rVV10 relaxation of a slab in our DFT code (134 atoms): 1,267 s on 32 vCPUs (Intel Xeon).", "r²SCAN+rVV10 relaxation of a slab in our DFT code (80 atoms): 481 s on 16 vCPUs (Intel Xeon).", "energies of bare slabs, with their faces cut and relaxed, in the learned potential PET-MAD with D3 (80 atoms): 31 s on 4 vCPUs (AMD EPYC)."]}